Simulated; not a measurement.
{"reaction": "BH2(NH2) → BH2 + NH2", "what": "Loss of NH2 from aminoborane as a radical, in the gas", "ligands": {"NH2": "amido"}, "about": "Each species is calculated as one uncharged molecule in vacuum, in its lowest form found, whatever its form in a real solid, liquid or vapour. Molecules are chosen to fill series, and some have never been made.", "series": ["Loss of NH2 from MH2(NH2) as a radical, in the gas", "Loss of X from BH2X as a radical, in the gas", "Loss of NH2 from B(NH2)Z2 as a radical, in the gas"], "method": {"program": "The DFT code, in Gaussian basis sets, with all electrons and scalar relativity (X2C).", "structures": "Shapes, conformers and spins were searched with the learned potential OrbMol-v2. The lowest few of each spin were then relaxed in PBE0-D3(BJ), which also gave the harmonic vibrations. That used x2c-TZVPPall on C and H, and the energies' basis on other atoms.", "energies": "Single points on those structures, each with a search for lower electronic states, in x2c-TZVPPall (quadruple zeta from K on) with added diffuse functions, and with no counterpoise correction. Open shells are unrestricted, and so is a singlet where that lowers it. Each species has the spin that is lowest in ωB97M-V, which is the main method. ωB97M(2) is a double hybrid.", "CCSD(T)": "On restricted Hartree–Fock orbitals, in x2c-TZVPPall, plus MP2's change on going to x2c-QZVPPall with added diffuse functions. Hf to Hg instead have cc-pwCVTZ-PP and cc-pwCVQZ-PP, with core potentials. The valence is correlated, with any shells just under it, and the rest is frozen. It isn't extrapolated to a complete basis.", "thermal_terms": "An ideal gas at 1 bar, of rigid rotors with PBE0-D3(BJ)'s unscaled harmonic vibrations. The entropy of modes under about 100 cm⁻¹ is damped by Grimme's formula. Only one conformer counts, so entropies and free energies of floppy molecules are rough. All the methods share these terms, and the spin–orbit shift.", "charges_and_bond_orders": "Intrinsic charges and spin populations come from the DFT code's own form of intrinsic atomic orbitals, and bond orders are Wiberg–Mayer indices in similar orbitals.", "spin_orbit_coupling": "Only degenerate radicals' first-order lowering is counted, from their PBE0 orbitals, or for a free atom from the DFT code's built-in PBE atom."}, "check_against_measurements": "This reaction counts as unchecked, as the check had too few cases like it. On 36 measured main-group bond enthalpies (nearly all to H, halogens or alkyls, and none of them to Ga or In), ωB97M-V is off by a mean of 10 kJ/mol (3.1%), and passes the marks that were set beforehand.", "check_of_the_search": "Of 139 random reactions that were searched again, with 2.5 times the effort and other random starts, 0 of 263 species and 2 of 32 saddles came out over 4 kJ/mol lower. The largest fall in a barrier was 41 kJ/mol (13%). The reaction enthalpies moved by a mean of 0.1 kJ/mol (0.04%). That leaves out 1 whose repeat hadn't ended.", "products_less_reactants": {"enthalpy_at_298_K_kJ_per_mol": {"ωB97M-V": 600.1, "PBE0-D3(BJ)": 584.8, "r²SCAN-D4": 568.7, "ωB97M(2)": 598.0, "CCSD(T)": 585.8}, "agreement": "The 5 values agree on its sign. They span 31 kJ/mol, or 5% of ωB97M-V's.", "its_parts_kJ_per_mol": {"ωB97M-V electronic energy": 629.3, "spin–orbit shift": 0.0, "PBE0-D3(BJ) zero-point energy": -38.1, "heating to 298 K": 9.0}, "PBE0-D3(BJ)_entropy_at_298_K_J_per_mol_K": 160, "ωB97M-V_Gibbs_energy_at_1_bar_kJ_per_mol": {"298 K": 552, "500 K": 519, "700 K": 485}, "D3(BJ)_dispersion's_part_of_PBE0's_value_kJ_per_mol": 2.4}, "the_broken_bond_in_PBE0-D3(BJ)": {"ligand": "NH2", "distances_Å": {"B–N": 1.385}, "bond_order": 1.49, "relaxed_force_constant_N_per_m": 692, "ligand's_intrinsic_charge_e": -0.03, "ligand's_Bader_charge_e": -0.71, "electronic_energy_to_part_the_unrelaxed_fragments_kJ_per_mol": 622, "their_relaxation_afterwards_kJ_per_mol": {"the rest": -2, "the ligand": -7}}, "ceilings_on_the_rate": {"method": "A rough ceiling, as no path was searched: the equilibrium constant, times the rate at which the two products would rejoin if every collision of hard spheres 5 Å across did so, and at most kT/h. A barrier to rejoining, a change of spin or the need to line up makes the real rate lower, perhaps by powers of ten. It's the forward rate alone, in the high-pressure limit, so a small molecule at a reactor's pressure can be far slower, and a surface far faster. The rates aren't checked against measurements, and an error of 10 kJ/mol changes one 8-fold at 300 °C. The methods share their entropies, whose error can be tenfold too, and isn't in the spread.", "200 °C": {"log10_of_the_rate_per_s": {"ωB97M-V": -47.6, "PBE0-D3(BJ)": -45.9, "r²SCAN-D4": -44.2, "ωB97M(2)": -47.4, "CCSD(T)": -46.0}, "spread_across_methods_in_powers_of_ten": 3.5, "in_ωB97M-V": {"set_by": "the products' parting", "ΔH_kJ_per_mol": 603, "log10_of_the_prefactor_of_exp(−ΔH/RT)_per_s": 18.9}}, "300 °C": {"log10_of_the_rate_per_s": {"ωB97M-V": -36.1, "PBE0-D3(BJ)": -34.7, "r²SCAN-D4": -33.2, "ωB97M(2)": -35.9, "CCSD(T)": -34.8}, "spread_across_methods_in_powers_of_ten": 2.9, "in_ωB97M-V": {"set_by": "the products' parting", "ΔH_kJ_per_mol": 603, "log10_of_the_prefactor_of_exp(−ΔH/RT)_per_s": 18.9}}, "400 °C": {"log10_of_the_rate_per_s": {"ωB97M-V": -27.9, "PBE0-D3(BJ)": -26.7, "r²SCAN-D4": -25.5, "ωB97M(2)": -27.8, "CCSD(T)": -26.8}, "spread_across_methods_in_powers_of_ten": 2.4, "in_ωB97M-V": {"set_by": "the products' parting", "ΔH_kJ_per_mol": 603, "log10_of_the_prefactor_of_exp(−ΔH/RT)_per_s": 18.9}}}, "species": [{"species": "BH2(NH2)", "name": "aminoborane", "formula": "H4BN", "spin": "singlet", "starts_relaxed": {"by the learned potential": 24, "by DFT, until clearly higher": 3}, "in_PBE0-D3(BJ)": {"bonds_to_the_centre": [{"ligand": "H", "count": 2, "distances_Å": {"B–H": 1.196}, "bond_order": 0.98, "relaxed_force_constant_N_per_m": 371, "ligand's_intrinsic_charge_e": 0.01}, {"ligand": "NH2", "count": 1, "distances_Å": {"B–N": 1.385}, "bond_order": 1.49, "relaxed_force_constant_N_per_m": 692, "ligand's_intrinsic_charge_e": -0.03}], "angles_degrees": {"H–B–H": [122], "H–B–N": [119]}, "centre's_charge_e": {"intrinsic": 0.01, "Bader": 2.0}, "dipole_moment_D": 1.91, "highest_filled_level_eV": -8.71, "orbital_gap_eV": 8.51, "zero_point_energy_kJ_per_mol": 126.3, "entropy_at_298_K_J_per_mol_K": 228, "strongest_harmonic_infrared_bands_[cm⁻¹,km/mol]": [[624, 175], [1370, 58], [1644, 79], [2576, 96], [2658, 158]], "atoms_Å": "B 0.000 0.000 0.000; H -0.221 0.830 -0.833; H 0.956 -0.716 -0.055; N -0.879 -0.136 1.062; H -1.702 0.431 1.172; H -0.756 -0.810 1.797"}}, {"species": "BH2", "name": "boron dihydride", "formula": "H2B", "spin": "doublet", "⟨S²⟩_in_ωB97M-V": 0.751, "starts_relaxed": {"by the learned potential": 8, "by DFT, until clearly higher": 3}, "in_PBE0-D3(BJ)": {"bonds_to_the_centre": [{"ligand": "H", "count": 2, "distances_Å": {"B–H": 1.191}, "bond_order": 1.0, "relaxed_force_constant_N_per_m": 385, "ligand's_intrinsic_charge_e": 0.03}], "angles_degrees": {"H–B–H": [129]}, "centre's_charge_e": {"intrinsic": -0.07, "Bader": 1.27}, "centre's_intrinsic_spin_population": 1.02, "dipole_moment_D": 0.5, "highest_filled_level_eV": -6.16, "orbital_gap_eV": 3.82, "zero_point_energy_kJ_per_mol": 37.8, "entropy_at_298_K_J_per_mol_K": 194, "strongest_harmonic_infrared_bands_[cm⁻¹,km/mol]": [[978, 8], [2583, 14], [2755, 93]], "atoms_Å": "B 0.000 0.000 0.000; H -1.164 -0.142 0.206; H 0.718 -0.601 -0.736"}}, {"species": "NH2", "name": "aminyl radical", "formula": "H2N", "smiles": "[NH2]", "spin": "doublet", "⟨S²⟩_in_ωB97M-V": 0.753}], "run_times": ["search over shapes, conformers and spins, with the learned potential OrbMol-v2, 3 runs (3 to 6 atoms): 11 to 17 s each on 4 vCPUs (AMD EPYC).", "PBE0-D3(BJ) relaxations and vibrations, in the DFT code, 3 runs (3 to 6 atoms): 11 to 31 s each on 4 vCPUs (AMD EPYC).", "single points in four functionals, with PBE0's charges and bond orders, in the DFT code, 3 runs (3 to 6 atoms): 13 to 22 s each on 4 vCPUs (AMD EPYC).", "CCSD(T) in a triple-zeta basis, and MP2 in a quadruple-zeta one, in the DFT code, 3 runs (3 to 6 atoms): 6 to 12 s each on 4 vCPUs (AMD EPYC).", "PBE0-D3(BJ) single points of the two unrelaxed fragments, in the DFT code (3 atoms): 10 s on 4 vCPUs (AMD EPYC)."]}